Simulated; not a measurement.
{"formula": "AuSn", "space_group": "P2_1/m", "property": "surface energy and work function", "of": {"face": "(1 0 0)", "termination": "Au, with Sn at 0.55 Å beneath it as cut"}, "method": {"name": "r²SCAN on a slab", "program": "dft", "known_error": "In our r²SCAN tests, work functions were 0.2 eV too low on average and up to 0.7 (37 faces of 16 crystals), and five elements' mean surface energies within 21% of measurement; compounds' are untested."}, "notes": ["The surface stress is rough: in our test on one face of a metal, it went from 0.8 to 1.9 N/m with the mesh and the thickness.", "The cut breaks 18.9 Au–Sn (2.92 Å) and 9.4 Au–Au (3.05 Å) bonds per nm², for the two new faces together.", "The slab is bare and stoichiometric. A learned potential (PET-OMat) chose its cut and starting positions, from which r²SCAN relaxed it. A reconstruction may have been missed, and no other thickness was tried.", "The values leave out spin–orbit coupling."], "values": {"surface_energy_J_per_m2": 0.69, "work_function_eV": 4.41, "tensile_surface_stress_averaged_over_directions_N_per_m": 0.8, "outer_atoms_move_out_from_slab_middle_A": {"Au": -0.22}}, "structure": {"cell": {"a": 4.292, "b": 3.77, "c": 5.617, "beta": 103.13}, "sites": [["Au", "2e", 0.1748, 0.25, 0.2002], ["Sn", "2e", 0.3073, 0.25, 0.7134]], "relaxed_in": "r²SCAN", "starting_structure": "a calculated one from the Alexandria database", "slab": {"atoms": 16, "thickness_A": 16.7, "surface_cell": {"a": 3.77, "b": 5.62, "gamma": 90.0}}}, "ground_state": {"method": "r²SCAN", "program": "dft", "energy_above_hull_meV_per_atom": 34, "magnetic_order": "none"}, "notes_on_the_results": {"notes": ["Another cut of this face gives 0.61 J/m².", "The remaining notes are on the crystal's structure and ground state.", "The crystal lies 34 meV per atom above another structure of this formula, a measured one (COD 1510301) in space group P6_3/mmc."]}, "run_times": {"this_property": ["The learned potential PET-OMat, first guess at the structure, which DFT may not use (4 atoms): 13 s on 4 vCPUs (AMD EPYC).", "The learned potential PET-OMat, screening and relaxations of candidate slabs, 3 runs (at most 112 atoms): from 32 s (1 face) to 1.8 min (13 faces) on 16 vCPUs, summing to 3.4 min.", "r²SCAN relaxation in a fixed cell, 4 runs (cell with vacuum): from 17 s (16 atoms, 70 k-points, 4 steps) to 89 s (24 atoms, 49 k-points, 5 steps) on 16 vCPUs, summing to 2.7 min.", "r²SCAN single point, 7 runs: from 12 s (12 atoms, 195 k-points, cell with vacuum) to 85 s (24 atoms, 100 k-points, cell with vacuum) on 16 vCPUs, summing to 4.0 min.", "Together these used 2.7 vCPU-hours.", "These runs were for 4 cuts of its faces together."]}}